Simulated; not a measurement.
{"formula": "C16H22N4NiO10S2", "space_group": "P-1", "property": "electric field gradients and quadrupole couplings", "method": {"name": "r²SCAN+rVV10", "program": "our DFT code", "known_error": "In our tests on 74 crystals, none a known magnet or with a U, 83 quadrupole couplings lay typically 10% from the measured ones, but small ones can be far off, and in four salts with nearly degenerate d orbitals Fe's Mössbauer splittings were mostly 1.6 to 3 times too large."}, "notes": ["The gradients are for atoms at rest. Vzz is the tensor's principal value of largest size. A coupling is the size of eQVzz/h, for the isotope's tabulated quadrupole moment Q (Stone, IAEA, INDC(NDS)-0833, 2021). A site's number counts its element's sites in the structure's order.", "The gradient at Ni is less sure than the known error says. In our repeats of gradients over 0.3 × 10²¹ V/m² that passed our other checks, our DFT code's and VASP's sizes differed by over a quarter at 17 of 48 sites of Ni and 12 of 44 of Ir, against 4% of all others.", "The gradients are those of the magnetic state, whose order, uneven filling of the orbitals or slight distortion can give a site a gradient or an asymmetry that the structure's symmetry forbids. Where it makes a site's atoms differ, the largest is given. An NQR line leaves out the hyperfine field of that order, which would split it.", "Our tests had no ²H, and no ¹⁴N in a molecule. Where water or a CH₃, NH₃ or NH₄ group turns, a measured coupling is an average, and can be far smaller.", "The remaining notes are on the crystal's structure and ground state.", "Without a U, the gap in r²SCAN+rVV10 of a compound with moments on an open d shell can be several times too narrow.", "r²SCAN+rVV10 can choose the wrong magnetic order, or give one to a crystal that really has none."], "caution": "Some of these results are doubtful; see the notes after them.", "structure": {"cell": {"a": 8.233, "b": 8.507, "c": 9.055, "alpha": 107.15, "beta": 102.87, "gamma": 111.88}, "sites": [["N", "2i", 0.2243, 0.9522, 0.0669], ["N", "2i", 0.4029, 0.8159, 0.0452], ["H", "2i", 0.0554, 0.7727, 0.2597], ["H", "2i", 0.0879, 0.0265, 0.7455], ["H", "2i", 0.1173, 0.1388, 0.341], ["H", "2i", 0.1504, 0.7248, 0.8402], ["H", "2i", 0.1993, 0.2952, 0.9698], ["H", "2i", 0.2987, 0.3417, 0.1504], ["H", "2i", 0.3355, 0.7262, 0.3396], ["H", "2i", 0.3526, 0.5443, 0.5003], ["H", "2i", 0.3945, 0.1533, 0.3207], ["H", "2i", 0.3818, 0.0185, 0.709], ["H", "2i", 0.4507, 0.729, 0.9907], ["Ni", "1a", 0, 0, 0], ["C", "2i", 0.0611, 0.6934, 0.3331], ["C", "2i", 0.0817, 0.4871, 0.5224], ["C", "2i", 0.0865, 0.3828, 0.6196], ["C", "2i", 0.2201, 0.6666, 0.3781], ["C", "2i", 0.2452, 0.8183, 0.9669], ["C", "2i", 0.2297, 0.565, 0.4692], ["C", "2i", 0.3761, 0.0387, 0.2156], ["C", "2i", 0.4887, 0.9554, 0.2035], ["O", "2i", -0.0011, 0.9209, 0.7571], ["O", "2i", 0.1719, 0.2828, 0.0665], ["O", "2i", 0.2562, 0.2508, 0.7886], ["O", "2i", 0.3133, 0.2565, 0.5377], ["O", "2i", 0.4465, 0.5462, 0.7857], ["S", "2i", 0.2907, 0.3569, 0.6867]], "relaxed_in": "r²SCAN+rVV10", "starting_structure": "a measured one from the Crystallography Open Database"}, "values": {"sites": {"N1": {"Vzz_1e21_V_per_m2": -5.16, "asymmetry": 0.44, "Vzz_axis": "at 52° to its shortest bond (to C)", "isotope": "14N", "quadrupole_coupling_size_MHz": 2.55, "highest_NQR_line_MHz": 2.2}, "N2": {"Vzz_1e21_V_per_m2": -4.02, "asymmetry": 0.34, "Vzz_axis": "at 89° to the line to its nearest atom, an H", "isotope": "14N", "quadrupole_coupling_size_MHz": 1.99, "highest_NQR_line_MHz": 1.66}, "H1": {"Vzz_1e21_V_per_m2": 2.86, "asymmetry": 0.05, "isotope": "2H", "quadrupole_coupling_size_MHz": 0.198, "highest_NQR_line_MHz": 0.151}, "H2": {"Vzz_1e21_V_per_m2": 3.54, "asymmetry": 0.13, "isotope": "2H", "quadrupole_coupling_size_MHz": 0.245, "highest_NQR_line_MHz": 0.191}, "H3": {"Vzz_1e21_V_per_m2": 3.53, "asymmetry": 0.12, "isotope": "2H", "quadrupole_coupling_size_MHz": 0.244, "highest_NQR_line_MHz": 0.19}, "H4": {"Vzz_1e21_V_per_m2": 2.95, "asymmetry": 0.09, "isotope": "2H", "quadrupole_coupling_size_MHz": 0.204, "highest_NQR_line_MHz": 0.158}, "H5": {"Vzz_1e21_V_per_m2": 3.59, "asymmetry": 0.12, "isotope": "2H", "quadrupole_coupling_size_MHz": 0.248, "highest_NQR_line_MHz": 0.193}, "H6": {"Vzz_1e21_V_per_m2": 3.71, "asymmetry": 0.1, "isotope": "2H", "quadrupole_coupling_size_MHz": 0.256, "highest_NQR_line_MHz": 0.199}, "H7": {"Vzz_1e21_V_per_m2": 2.85, "asymmetry": 0.05, "isotope": "2H", "quadrupole_coupling_size_MHz": 0.197, "highest_NQR_line_MHz": 0.15}, "H8": {"Vzz_1e21_V_per_m2": 2.85, "asymmetry": 0.07, "isotope": "2H", "quadrupole_coupling_size_MHz": 0.197, "highest_NQR_line_MHz": 0.151}, "H9": {"Vzz_1e21_V_per_m2": 2.95, "asymmetry": 0.1, "isotope": "2H", "quadrupole_coupling_size_MHz": 0.204, "highest_NQR_line_MHz": 0.158}, "H10": {"Vzz_1e21_V_per_m2": 2.99, "asymmetry": 0.09, "isotope": "2H", "quadrupole_coupling_size_MHz": 0.207, "highest_NQR_line_MHz": 0.16}, "H11": {"Vzz_1e21_V_per_m2": 3.29, "asymmetry": 0.12, "isotope": "2H", "quadrupole_coupling_size_MHz": 0.227, "highest_NQR_line_MHz": 0.177}, "Ni": {"Vzz_1e21_V_per_m2": -8.24, "asymmetry": 0.17, "isotope": "61Ni", "quadrupole_coupling_size_MHz": 32.3, "highest_NQR_line_MHz": 16.2}, "C1": {"Vzz_1e21_V_per_m2": 3.28, "asymmetry": 0.1}, "C2": {"Vzz_1e21_V_per_m2": 2.45, "asymmetry": 0.32}, "C3": {"Vzz_1e21_V_per_m2": -2.0, "asymmetry": 0.18}, "C4": {"Vzz_1e21_V_per_m2": 3.21, "asymmetry": 0.18}, "C5": {"Vzz_1e21_V_per_m2": -2.03, "asymmetry": 0.07}, "C6": {"Vzz_1e21_V_per_m2": 3.21, "asymmetry": 0.32}, "C7": {"Vzz_1e21_V_per_m2": -2.09, "asymmetry": 0.01}, "C8": {"Vzz_1e21_V_per_m2": -2.42, "asymmetry": 0.52}, "O1": {"Vzz_1e21_V_per_m2": -13.7, "asymmetry": 0.7, "isotope": "17O", "quadrupole_coupling_size_MHz": 8.46, "highest_NQR_line_MHz": 2.35}, "O2": {"Vzz_1e21_V_per_m2": -13.1, "asymmetry": 0.75, "isotope": "17O", "quadrupole_coupling_size_MHz": 8.08, "highest_NQR_line_MHz": 2.23}, "O3": {"Vzz_1e21_V_per_m2": 12.5, "asymmetry": 0.07, "isotope": "17O", "quadrupole_coupling_size_MHz": 7.76, "highest_NQR_line_MHz": 2.33}, "O4": {"Vzz_1e21_V_per_m2": 12.3, "asymmetry": 0.18, "isotope": "17O", "quadrupole_coupling_size_MHz": 7.63, "highest_NQR_line_MHz": 2.27}, "O5": {"Vzz_1e21_V_per_m2": 12.5, "asymmetry": 0.15, "isotope": "17O", "quadrupole_coupling_size_MHz": 7.72, "highest_NQR_line_MHz": 2.31}, "S": {"Vzz_1e21_V_per_m2": -1.12, "asymmetry": 1.0, "isotope": "33S", "quadrupole_coupling_size_MHz": 1.87, "highest_NQR_line_MHz": 1.08}}}, "ground_state": {"method": "r²SCAN+rVV10", "program": "our DFT code", "energy_above_hull_meV_per_atom": 183, "magnetic_order": "ferromagnetic", "kind_of_order_is_decided_in_this_method": false}, "notes_on_the_results": {"notes": ["By Löwdin's projections, N1's p orbital along the axis of Vzz holds 1.53 electrons, and the two across it 1.23 each on average; N2's p orbital along the axis of Vzz holds 1.48 electrons, and the two across it 1.25 each on average. These counts move charge from anions to cations, so they compare only between sites with like neighbours, and to about 0.03 electron. In our tests such counts followed large changes of a gradient, but not always those of about 10%.", "Where the asymmetry is near 1, Vzz's sign and axis say little.", "The remaining notes are on the crystal's structure and ground state.", "Its volume ends 6% smaller than in the measured structure from which it began. The calculation leaves out thermal and zero-point expansion.", "The magnetic order is undecided, since the lowest states are too close to rank with confidence. The spins lie 8.2 Å or more apart and hardly couple, so they would be paramagnetic at all but the lowest temperatures."]}, "run_times": {"this_property": ["Our DFT code, r²SCAN+rVV10 single point with electric field gradients (55 atoms, 80 k-points, spin-polarised): 47 s on 16 vCPUs (AMD EPYC).", "Our DFT code, r²SCAN+rVV10 single point (55 atoms, 80 k-points, spin-polarised): 98 s on 16 vCPUs (AMD EPYC).", "Together these used 39 vCPU-minutes."]}}